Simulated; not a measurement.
{"material": "amorphous Si₈₈C₁₂ at 2.352 g/cm³", "family": "covalent amorphous films", "design": {"base": "Si", "second": "C", "second_percent": 12, "third": null, "third_percent": 0, "fourth": null, "fourth_percent": 0, "packing": 99}, "nominal_atomic_percent": {"C": 12.0, "Si": 88.0}, "method": "One cell of this glass, which learned potentials quenched from the melt and DFT then relaxed. One cell's values scatter about the glass's. Springs hindered gas molecules from forming while it was hot, and where there is Si they also hinder any O from bonding to C or H. The density is an input. So fast a quench leaves far more dangling bonds than a real film has, and the composition may really crystallise or unmix. VASP then calculated the cells in r²SCAN+rVV10 at one k-point, without spin. A cell counts as relaxed if no force is over 0.15 eV/Å. A learned potential proposes how the ions follow a strain or a field, and directions in which it slides are pinned. That can leave one cell's modulus a fifth too high. The moduli are Voigt's averages, an upper bound. Neighbours are counted within 0.4 Å of the sum of their covalent radii but not across four-membered rings, and their means are over the atoms other than hydrogen. The mean bond length averages each kind of bond's median, and leaves out bonds to hydrogen. The formation energy is from the elements' crystals and molecules, whose runs had their own cutoff and k-meshes, with no correction. The electrons' responses are plain r²SCAN's. The spectrum is of independent electrons on a finer mesh, with the empty bands raised by HSE06's shift. The index is at 633 nm, from ε∞ in a finite field, with that spectrum's dispersion. A defect's absorption can pull a cell's index below √ε∞.", "check_against_measurements": {"summary": "Against measurements on deposited films, at their measured densities, this method's mean error, and its root-mean-square error in a change, were: Young's modulus 15% high and 31% (9 cases, and 4 with no value); index 31% high and 76% (10 cases, and 7 with no value); dielectric constant κ 4% low and 23% (13 cases, and 1 with no value). Over amorphous materials of all sorts, they were 1% high and 2% for 50 bond lengths, and 1% high and 13% for 53 coordination numbers. The index did no better than predicting no change. No formation energy or thermal conductivity was compared.", "properties": {"Young's modulus": {"bar": "missed, with an error in a change of 31%, against a bar of 22% and 143% for predicting no change", "least_change_taken_as_resolved": "37%"}, "dielectric constant κ": {"bar": "missed, with an error in a change of 23%, against a bar of 15% and 40% for predicting no change", "least_change_taken_as_resolved": "27%"}, "mean bond length": {"bar": "missed, with an error in a change of 2.7% among films, against a bar of 2% and 22% for predicting no change", "least_change_taken_as_resolved": "4%"}, "mean coordination number": {"bar": "missed, with an error in a change of 13% (15% among films), against a bar of 10% and 69% for predicting no change", "least_change_taken_as_resolved": "17%"}}, "failed": {"refractive index": "an error in a change of 76%, against a bar of 3.5% and 18% for predicting no change"}}, "atoms_in_the_cell": {"C": 12, "Si": 88}, "density_g_per_cm3": 2.352, "youngs_modulus_gpa": 132.084, "mean_coordination": 3.92, "mean_bond_length_angstrom": 2.262, "formation_energy_ev_per_atom": 0.262, "pressure_gpa": -1.517, "bulk_modulus_gpa": 83.486, "shear_modulus_gpa": 53.418, "hse06_gap_between_levels_at_gamma_ev": 0.221, "failures": ["It gave no response to a field. Its gap in r²SCAN is under 0.25 eV, which is too narrow for a finite field."], "structure_from_the_learned_potential": {"cubic_cell_side_angstrom": 12.269, "positions_angstrom": {"C": [[0.837, 2.434, 11.384], [0.723, 7.857, 9.756], [10.124, 6.87, 10.198], [7.184, 6.618, 10.307], [1.909, 7.409, 0.374], [11.345, 8.33, 0.112], [6.119, 3.776, 9.797], [8.659, 4.779, 8.408], [11.721, 5.191, 0.183], [11.381, 4.176, 9.577], [1.959, 5.13, 10.664], [8.898, 4.303, 11.418]], "Si": [[7.453, 2.267, 4.089], [8.493, 1.926, 1.985], [4.546, 9.977, 10.129], [10.73, 6.813, 2.951], [8.781, 2.86, 8.479], [6.073, 4.422, 1.295], [5.563, 9.62, 6.695], [10.12, 2.562, 6.657], [8.966, 11.121, 0.979], [10.017, 5.775, 11.763], [8.903, 8.187, 3.609], [0.342, 4.29, 11.011], [10.858, 1.837, 1.631], [8.418, 9.86, 9.153], [11.814, 11.469, 7.921], [8.484, 7.776, 10.239], [4.914, 11.285, 4.934], [9.442, 10.488, 3.331], [9.651, 4.773, 2.87], [3.786, 2.782, 6.562], [5.61, 5.541, 6.643], [10.569, 0.315, 6.285], [1.075, 10.007, 6.764], [2.068, 1.135, 6.297], [7.923, 9.546, 6.868], [1.78, 4.356, 7.041], [3.032, 11.303, 6.486], [7.798, 9.241, 0.247], [6.204, 0.57, 10.999], [2.317, 6.732, 6.801], [1.519, 7.08, 4.648], [8.887, 7.583, 6.05], [11.428, 1.558, 11.665], [6.812, 8.384, 2.284], [2.811, 5.55, 3.446], [4.442, 4.383, 4.846], [11.765, 10.505, 3.011], [4.08, 7.723, 9.767], [8.89, 3.874, 5.046], [10.633, 10.373, 9.695], [2.078, 9.282, 0.834], [11.407, 8.229, 10.48], [11.618, 4.072, 1.785], [11.989, 3.302, 8.01], [2.357, 2.313, 0.279], [5.558, 1.127, 7.396], [1.039, 9.435, 4.454], [11.017, 6.976, 6.963], [4.235, 0.971, 3.142], [0.05, 1.351, 5.057], [5.128, 9.907, 3.081], [0.359, 3.749, 5.159], [4.512, 7.502, 7.393], [7.65, 4.923, 9.992], [8.721, 11.339, 5.468], [2.051, 1.909, 9.971], [3.071, 4.486, 12.057], [5.525, 6.718, 1.213], [0.092, 0.539, 2.889], [12.098, 9.936, 0.749], [0.077, 6.904, 0.835], [10.04, 3.071, 10.44], [0.732, 7.967, 7.958], [5.459, 3.06, 3.181], [6.7, 2.066, 9.238], [3.223, 6.328, 1.273], [11.748, 5.965, 4.975], [2.866, 9.35, 3.044], [0.779, 1.177, 8.236], [2.106, 1.653, 2.472], [2.002, 7.033, 10.707], [5.235, 4.326, 11.364], [7.181, 0.353, 0.856], [7.993, 5.427, 6.712], [1.339, 3.793, 3.063], [10.874, 11.521, 11.744], [10.346, 5.607, 8.815], [5.087, 11.672, 1.559], [4.854, 4.235, 8.459], [6.734, 10.512, 10.638], [9.646, 7.774, 0.724], [2.676, 4.127, 9.262], [3.707, 0.8, 11.275], [4.664, 11.259, 8.137], [8.314, 4.02, 0.971], [6.802, 0.431, 5.473], [5.617, 6.646, 11.135], [3.615, 10.856, 12.09]]}}, "structure_relaxed_by_dft": {"cubic_cell_side_angstrom": 12.269, "positions_angstrom": {"C": [[0.825, 2.43, 11.384], [0.711, 7.924, 9.81], [10.104, 6.877, 10.242], [7.154, 6.622, 10.255], [1.892, 7.406, 0.435], [11.316, 8.347, 0.164], [6.103, 3.767, 9.82], [8.661, 4.768, 8.414], [11.709, 5.19, 0.209], [11.354, 4.183, 9.616], [1.946, 5.126, 10.672], [8.883, 4.3, 11.444]], "Si": [[7.471, 2.286, 4.089], [8.497, 1.909, 1.994], [4.555, 9.948, 10.115], [10.951, 6.73, 3.021], [8.771, 2.832, 8.513], [6.077, 4.474, 1.299], [5.55, 9.444, 6.821], [10.096, 2.534, 6.688], [8.98, 11.127, 0.921], [9.995, 5.775, 11.805], [9.03, 8.152, 3.382], [0.325, 4.291, 11.029], [10.861, 1.821, 1.643], [8.417, 9.829, 9.045], [11.82, 11.467, 7.898], [8.459, 7.773, 10.19], [4.767, 11.704, 4.705], [9.462, 10.484, 3.238], [9.632, 4.82, 2.889], [3.844, 2.734, 6.611], [5.635, 5.487, 6.653], [10.55, 0.29, 6.252], [1.107, 10.028, 6.745], [2.082, 1.143, 6.324], [7.927, 9.508, 6.727], [1.661, 4.366, 7.089], [3.087, 11.317, 6.462], [7.787, 9.272, 0.166], [6.2, 0.54, 11.003], [2.265, 6.724, 6.854], [1.51, 7.049, 4.703], [8.931, 7.525, 5.952], [11.424, 1.549, 11.665], [6.828, 8.448, 2.238], [2.806, 5.531, 3.473], [4.436, 4.345, 4.871], [11.794, 10.495, 3.003], [4.043, 7.702, 9.809], [8.91, 3.863, 5.053], [10.625, 10.364, 9.665], [2.098, 9.31, 0.819], [11.375, 8.241, 10.518], [11.6, 4.066, 1.804], [11.939, 3.309, 8.047], [2.333, 2.311, 0.283], [5.622, 1.074, 7.403], [1.046, 9.376, 4.45], [11.024, 6.997, 7.007], [4.258, 1.044, 2.988], [0.069, 1.307, 5.058], [5.168, 9.913, 3.246], [0.357, 3.687, 5.161], [4.485, 7.385, 7.46], [7.639, 4.919, 9.995], [8.702, 11.34, 5.357], [2.049, 1.894, 9.963], [3.074, 4.474, 12.065], [5.516, 6.78, 1.196], [0.11, 0.52, 2.884], [12.108, 9.962, 0.734], [0.058, 6.906, 0.877], [10.023, 3.072, 10.471], [0.737, 8.024, 8.0], [5.487, 3.113, 3.167], [6.699, 2.05, 9.27], [3.226, 6.321, 1.29], [11.788, 5.903, 5.078], [2.894, 9.649, 3.017], [0.747, 1.193, 8.24], [2.091, 1.661, 2.455], [1.973, 7.034, 10.738], [5.227, 4.36, 11.38], [7.19, 0.351, 0.855], [8.012, 5.403, 6.709], [1.328, 3.783, 3.078], [10.87, 11.53, 11.708], [10.328, 5.613, 8.856], [5.141, 11.6, 1.568], [4.84, 4.173, 8.454], [6.75, 10.487, 10.575], [9.581, 7.813, 0.734], [2.674, 4.115, 9.259], [3.7, 0.802, 11.283], [4.693, 11.215, 8.118], [8.304, 4.019, 0.994], [6.811, 0.469, 5.45], [5.605, 6.667, 11.135], [3.649, 10.846, 12.072]]}}, "run_times": ["melt and quenches on learned NEPs in LAMMPS, and an anneal on PET-MAD-S 1.6, 6 runs (100 atoms): 3,875 to 4,755 s each on 4 vCPUs (AMD EPYC).", "r²SCAN+rVV10 relaxation in VASP, 6 runs (100 atoms): 617 to 1,150 s each on 16 vCPUs (AMD EPYC).", "a step, with no result, 4 runs: 37 to 101 s each on 16 vCPUs (AMD EPYC, Intel Xeon).", "r²SCAN+rVV10 elastic constants in VASP, 6 runs (100 atoms): 1,090 to 6,138 s each on 16 vCPUs (AMD EPYC, Intel Xeon).", "HSE06 levels in VASP, 4 runs (100 atoms): 128 to 1,031 s each on 16 vCPUs (AMD EPYC).", "r²SCAN optical spectrum in VASP, 4 runs (100 atoms): 567 to 660 s each on 16 vCPUs (AMD EPYC)."]}